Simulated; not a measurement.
{"formula": "PtAu4", "space_group": "I4/m", "property": "orbital make-up of the electronic states", "method": {"name": "r²SCAN, with Löwdin's projections of the states", "program": "our DFT code", "known_error": "In our tests on 61 crystals, our DFT code and VASP agreed within 0.05 eV on a centre and 1 point on a share nine times in ten, but another choice of orbitals often changes a share by 10 to 60% of itself, and typically moves a centre by 0.1 eV, or by 0.3 for an early metal's d and 0.7 for a metal's p."}, "notes": ["Our DFT code projects the states on free atoms' orbitals, made orthogonal by Löwdin's method, and our own script averages over energy, so counts and shares are approximate.", "A shell's centre is the mean energy of the middle 80% of its filled states, over all its element's atoms, and its marks are the means around their 10% and 90% points. Its count includes its share of the bonds, so a formally empty shell has one too.", "Energies are from the Fermi level, and states are counted down to −12 eV. A shell may have gaps between its marks, so its centre is a mean and needn't be a level. Weight in a distant band can pull a mark far out, and the centre too.", "Densities of states are of both spins, and are converged to about 5%, except beside narrow peaks and in dips. Those at the Fermi level are averaged over about 0.1 eV, so beside a steep edge they take in its tail.", "These states are calculated without spin–orbit coupling, which would split Au 5d and Pt 5d."], "caution": "Some of these results are doubtful; see the notes after them.", "structure": {"cell": {"a": 6.437, "c": 4.104}, "sites": [["Pt", "2a", 0, 0, 0], ["Au", "8h", 0.2018, 0.3988, 0]], "relaxed_in": "r²SCAN", "starting_structure": "a calculated one from the Alexandria database"}, "values": {"filled_shells": {"Pt 5d": {"electrons_per_atom": 9.3, "centre_eV": -2.37, "lower_mark_eV": -5.5, "upper_mark_eV": -0.8}, "Au 5d": {"electrons_per_atom": 9.7, "centre_eV": -4.27, "lower_mark_eV": -6.3, "upper_mark_eV": -1.9}}, "states_at_the_fermi_level_per_eV_per_atom": 0.3, "mean_states_per_eV_per_atom_in_ranges_from_the_fermi_level": {"−1.5 to 0 eV": 0.87, "−0.3 to 0 eV": 0.32, "0 to 0.3 eV": 0.3, "0 to 1.5 eV": 0.29}, "shares_at_the_fermi_level_percent": {"Pt 5d": 27, "Au 5d": 26, "the rest": 48}, "states_at_the_fermi_level_per_eV_per_atom_of_its_element": {"Pt 5d": 0.41, "Au 5d": 0.098}}, "ground_state": {"method": "r²SCAN", "program": "our DFT code", "energy_above_hull_meV_per_atom": 22, "magnetic_order": "none"}, "notes_on_the_results": {"notes": ["Within 1.5 eV of the Fermi level the density of states, per eV and atom and averaged over about 0.1 eV, is highest (1.74) at −1.20 eV. Within 1.5 eV of the Fermi level it is lowest (0.28) at +0.65 eV.", "The rest of the states lies in shells that aren't named, such as most elements' outer s, or in no orbital, as between the atoms. At the Fermi level it is so large that the named shells are a poor description. Most metals' empty p shells aren't projected on, so their neighbours' counts and shares take in part of that weight."]}, "run_times": {"this_property": ["Our DFT code, r²SCAN single point with density of states (5 atoms, 10×10×10 k-mesh, 19×19×19 k-mesh for the density of states): 14 s on 16 vCPUs (AMD EPYC)."]}}